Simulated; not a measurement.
{"formula": "CaFe3O(PO4)3", "space_group": "P2_1/m", "property": "orbital make-up of the electronic states", "method": {"name": "r²SCAN+U (U = 2.5 eV on Fe), with Löwdin's projections of the states", "program": "our DFT code", "known_error": "In our tests on eleven compounds of Cr to Ni, VASP's U, which acts on other orbitals than our DFT code's, gave the d states 1 to 9 points more of the valence edge, in one made the lowest empty state another band's, and moved the d states' centre up by up to 0.4 eV and the anion's p down by up to 0.6 in the five where those were compared, while another choice of orbitals often changes a share by 10 to 60% of itself."}, "notes": ["Our DFT code projects the states on free atoms' orbitals, made orthogonal by Löwdin's method, and our own script averages over energy, so counts and shares are approximate.", "A shell's centre is the mean energy of the middle 80% of its filled states, over all its element's atoms, and its marks are the means around their 10% and 90% points. Its count includes its share of the bonds, so a formally empty shell has one too.", "What a shell has below the lowest energy that is counted, as in the 2s bands of N, O and F, is left out, so its count can be short.", "Energies are from the valence-band top, and states are counted down to −12 eV. A shell may have gaps between its marks, so its centre is a mean and needn't be a level. Weight in a distant band can pull a mark far out, and the centre too.", "The U lowers the filled states of the shell that it acts on and raises the empty ones, so these figures depend on its size.", "The shares of the highest filled and the lowest empty state are means over any states that are degenerate with them. Those within 0.3 eV can differ, since a flatter band nearby can outweigh that state.", "The rest of the states lies in shells that aren't named, such as most elements' outer s, or in no orbital, as between the atoms. Most metals' empty p shells aren't projected on, so their neighbours' counts and shares take in part of that weight.", "The empty d shell of Ca is projected on for the shares, and not for the counts.", "The d shell of Ca is wide enough to take in part of the neighbours' states, so its weight in the filled states can be too high.", "The remaining notes are on the crystal's structure and ground state.", "In our tests on oxides, the gap in r²SCAN with a U missed measured ones by 0.5 eV on average, and was about as often too wide as too narrow.", "r²SCAN+U can choose the wrong magnetic order, or give one to a crystal that really has none."], "caution": "The crystal's structure or ground state is in some doubt; see the notes after the results.", "values": {"filled_shells": {"Fe 3d": {"electrons_per_atom": 5.6, "centre_eV": -5.67, "lower_mark_eV": -7.5, "upper_mark_eV": -1.8}, "P 3p": {"electrons_per_atom": 1.0, "centre_eV": -5.27, "lower_mark_eV": -7.0, "upper_mark_eV": -2.7}, "O 2p": {"electrons_per_atom": 5.1, "centre_eV": -3.02, "lower_mark_eV": -6.8, "upper_mark_eV": -0.7}}, "shares_within_0.3_eV_of_the_valence_band_top_percent": {"O 2p": 86, "Fe 3d": 11, "the rest": 2}, "shares_within_0.3_eV_of_the_conduction_band_bottom_percent": {"Fe 3d": 93, "O 2p": 6, "the rest": 1}, "shares_of_the_highest_filled_state_percent": {"O 2p": 76, "Fe 3d": 20, "Ca 3d": 1, "the rest": 3}, "shares_of_the_lowest_empty_state_percent": {"Fe 3d": 93, "O 2p": 4, "the rest": 3}, "other_spins_edge_below_the_valence_band_top_eV": 0.03, "other_spins_edge_above_the_conduction_band_bottom_eV": 0.66, "top_and_bottom_have_opposite_spins": true}, "structure": {"cell": {"a": 7.563, "b": 6.343, "c": 10.166, "beta": 99.98}, "sites": [["Ca", "2e", 0.3407, 0.25, 0.8043], ["Fe", "2a", 0, 0, 0], ["Fe", "2e", 0.3504, 0.25, 0.2016], ["Fe", "2e", 0.7862, 0.25, 0.436], ["P", "2e", 0.217, 0.25, 0.4895], ["P", "2e", 0.6824, 0.25, 0.1124], ["P", "2e", 0.7359, 0.25, 0.7613], ["O", "2e", 0.0257, 0.25, 0.4085], ["O", "2e", 0.1236, 0.25, 0.093], ["O", "2e", 0.3502, 0.25, 0.3938], ["O", "2e", 0.4928, 0.25, 0.0306], ["O", "2e", 0.6387, 0.25, 0.2562], ["O", "2e", 0.7874, 0.25, 0.6238], ["O", "2e", 0.9132, 0.25, 0.8669], ["O", "4f", 0.211, 0.549, 0.9055], ["O", "4f", 0.2479, 0.0606, 0.5865], ["O", "4f", 0.3797, 0.5616, 0.213]], "relaxed_in": "r²SCAN+U (U = 2.5 eV on Fe)", "starting_structure": "a measured one from the Crystallography Open Database"}, "ground_state": {"method": "r²SCAN+U", "program": "our DFT code", "energy_above_hull_meV_per_atom": 0, "magnetic_order": "ferrimagnetic", "kind_of_order_is_decided_in_this_method": false}, "notes_on_the_results": {"notes": ["The remaining notes are on the crystal's structure and ground state.", "The magnetic order is undecided, since the lowest states are too close to rank with confidence."]}, "run_times": {"this_property": ["Our DFT code, r²SCAN+U single point with density of states, 2 runs (40 atoms, 48 k-points, 432-point k-mesh for the density of states, spin-polarised): 9.4 to 10 min each on 16 vCPUs (AMD EPYC).", "Of these, the runs added for the analysis of the shells (methods run: r²SCAN+U) used 2.5 vCPU-hours.", "Of these, the runs added for the analysis of the band edges (methods run: r²SCAN+U) used 2.7 vCPU-hours.", "A calculation may also rest on runs that weren't added for it."]}}